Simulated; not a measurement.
{"formula": "Cr2CoRu", "space_group": "Immm", "property": "magnetic ground state among collinear orders", "method": {"name": "r²SCAN", "program": "dft", "known_error": "On metals of V to Ni other than oxides and halides in our tests, it told rightly whether a magnet has a net moment or is an antiferromagnet in 82 of 96, made strong magnets' net moments 14% too large on average, and gave moments to 13 of 22 that have no magnetic order. Its competing phases and elements may have used any of our builds. Put on one zero, their energies agreed within 0.13 meV per atom in nine of ten, but about one magnetic run in fifty ended in another state."}, "notes": ["The moments are spins alone, and a site's is that within a sphere whose radius is about 0.4 of its atom's shortest bond.", "r²SCAN puts the magnetic metals Cr, Fe and Co too low in energy beside many of their compounds, so one that has been made can seem unstable, most of all where that element is among its competing phases.", "Plain r²SCAN's moments in the antiferromagnetic metals that we tested were about right where the measured ones are large, but 1 to 2 μB too high where those are about 2 μB or less. Plain r²SCAN also gives moments, small or large, to many metals that have no magnetic order.", "r²SCAN's large moments on Cr made several metals' volumes over 5% too large in our tests."], "caution": "Some of these results are doubtful; see the notes after them.", "structure": {"cell": {"a": 2.983, "b": 4.104, "c": 8.394}, "sites": [["Cr", "4i", 0, 0, 0.2521], ["Co", "2b", 0, 0.5, 0.5], ["Ru", "2d", 0.5, 0, 0.5]], "relaxed_in": "r²SCAN", "starting_structure": "a calculated one from the Alexandria database"}, "values": {"magnetic_order": "antiferromagnetic", "kind_of_order_is_decided_in_this_method": true, "net_moment_μB_per_formula_unit": 0.0, "site_moments_μB": {"Cr": [2.58, -2.58], "Co": [1.99, -1.99], "Ru": [0.93, -0.93]}, "list_of_orders": [{"order": "the ground state's order (spins opposed in all of the Cr–Cr pairs at 2.54 Å and all of the Cr–Ru pairs at 2.56 Å)", "energy_meV_per_magnetic_atom": -300}, {"order": "spins opposed in all of the Cr–Cr pairs at 2.54 Å and half of the Cr–Ru pairs at 2.56 Å (0.6 μB on Ru)", "energy_meV_per_magnetic_atom": -151}, {"order": "spins opposed in all of the Cr–Cr pairs at 2.54 Å and none of the Cr–Ru pairs at 2.56 Å (0.4 μB on Ru)", "energy_meV_per_magnetic_atom": -147}, {"order": "parallel spins (0.8 μB on Cr and 0.5 μB on Ru)", "energy_meV_per_magnetic_atom": 0}]}, "ground_state": {"method": "r²SCAN", "program": "dft", "energy_above_hull_meV_per_atom": 126}, "notes_on_the_results": {"notes": ["By their coarse meshes of k-points, the list's energies can be several meV off.", "The crystal's relaxation began in space group I4/mmm with 4 atoms in the primitive cell, and didn't keep that symmetry.", "Spins are opposed in all of the Cr–Cr pairs at 2.54 Å and in none of the Co–Cr pairs at 2.59 Å. The spins form alternating (010) layers, 2.1 Å apart. In the usual tetragonal axes of the undistorted crystal, they are (100) layers.", "This is the lowest state found from 38 collinear starts. The list's distances and energies, per Cr or Co atom, are from rougher runs with fewer k-points, on one structure close to the final one. With the two compared states relaxed and with the full k-points, this state lies 228 meV per Cr or Co atom below the state whose large Co spins are parallel.", "The ground state leaves out spin–orbit coupling, which is strong on Ru, and can change or remove the moments, and with them the order and any gap."]}}